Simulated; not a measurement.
{"material": "amorphous InTaO₄ on Si", "family": "amorphous insulators on silicon, germanium and other cubic channels", "design": {"channel": "Si", "host": "In", "guest": "Ta", "share": 0.5, "nitrogen": 0}, "what": "one periodic stack of amorphous InTaO₄ and Si(001), with two interfaces", "formula": "In19Ta19O92Si88", "method": "A stack is periodic, with two abrupt interfaces on Si(001), and has no native oxide, interlayer, hydrogen or fixed charge. The insulator has just enough extra anions to take the electrons of the faces' cut bonds. The insulator was melted and quenched between the faces by the learned potential PET-MAD, with every mass set to 25 u, under restraints that keep the channel whole, its back bonds free of anions, the anions apart and the film unpolarised. Then r²SCAN relaxed it for up to about eight steps at one k-point, with the channel's inner planes held, and lined up the two sides by the potentials at their atoms. The insulator's edges are medians over 6 cells of the glass alone, which PET-MAD quenched and r²SCAN relaxed. They are from PBE0 with 1/ε∞ of exact exchange, in one snapshot of PET-MAD's zero-point and 300 K vibrations. The channel's edges are HSE06's at r²SCAN's lattice, with the valence edge raised as spin–orbit coupling raises r²SCAN's. The code is our DFT code, but for the channel's lattice and spin–orbit shift and the glass's ε∞, which are VASP's.", "check_against_measurements": {"summary": "This method failed its check, against internal photoemission from one group on 12 channels and photoemission from seven groups on silicon. Between channels, a change in the insulator's conduction edge over the channel's valence edge was 0.68 eV off (root mean square), where 0.5 was allowed and predicting no change gives 0.70. A change of insulator was 0.69 eV off for electrons, against 0.64, and 0.87 for holes, against 0.92. Without silica, both were about twice as far off as predicting no change. Against internal photoemission, the conduction edges of insulators other than silica lay 0.5 eV too low on silicon, on average, and 0.5 eV too high on germanium. Barriers for holes were 0.7 eV too high on average, and Al₂O₃'s and HfO₂'s on silicon 0.9 to 2.3 eV too high. Nine of the alloy channels weren't compared, SiGe among them. The channel's gap, which the barrier for electrons subtracts, is unchecked, as are the density, the permittivity and the bonds.", "properties": {}}, "caveats": ["The potential feels no long-range field, and it sets where the ions near the interface end up, and so the interface's dipole. Melting eight pairs again in r²SCAN moved their mean barriers by up to 0.7 eV, and the standard errors leave that out.", "A stack has a gap if r²SCAN gives it over 0.3 eV at its one k-point. The others are averaged in, and the mean is unsound if they are the majority.", "By our own rule, a cell is partly crystallised if its cations' strongest Bragg peak is over half a perfect crystal's. Glassy ones have 0.15 to 0.4 of it, and some lie between.", "The hybrid's gaps of these glasses can miss those of real films by about 2 eV either way. Silica's is 9.9 eV against a measured 8.9 (Afanas'ev and Stesmans, 2000)."], "against_photoemission": "This very pair wasn't compared. In the check's Ta₂O₅ on Si, the barrier for holes is 0.53 eV above one group's measured value. This design may miss by another amount.", "this_stack": {"electron_barrier_ev": 0.324, "hole_barrier_ev": 3.273, "r2scan_gap_at_one_k_point_ev": 0.791}, "mean_of_all_stacks": {"electron_barrier_ev": 0.303, "hole_barrier_ev": 3.295, "percent_with_a_gap": 60.0}, "partly_crystallised": false, "strongest_bragg_peak_of_the_cations": 0.29, "mean_atom_of_the_channel_faces": {"bonds_to_insulator_anions": 2.312, "bonds_to_insulator_cations": 0.0, "bonds_along_the_face": 0.0, "share_with_under_four_bonds": 0.0}, "largest_force_left_ev_angstrom": 0.93, "quench_ps": 14.4, "structure_from_learned_potential": {"lattice_angstrom": [[10.88, 0.0, 0.0], [0.0, 10.88, 0.0], [0.0, 0.0, 32.037]], "sites_fractional": [["Si", 0.0192, 0.027, 0.4277], ["Si", 0.251, 0.2058, 0.4394], ["Si", 0.9729, 0.4985, 0.424], ["Si", 0.2938, 0.7598, 0.4195], ["Si", 0.492, 0.9753, 0.4236], ["Si", 0.7552, 0.3224, 0.4485], ["Si", 0.5663, 0.4942, 0.4454], ["Si", 0.7115, 0.7429, 0.4279], ["Si", 0.1195, 0.395, 0.383], ["Si", 0.377, 0.1212, 0.3863], ["Si", 0.1283, 0.8748, 0.3855], ["Si", 0.3939, 0.6163, 0.3787], ["Si", 0.6318, 0.3726, 0.3853], ["Si", 0.8843, 0.1278, 0.3808], ["Si", 0.6247, 0.8743, 0.3781], ["Si", 0.8601, 0.6364, 0.3842], ["Si", 0.004, 0.2547, 0.3398], ["Si", 0.2501, 0.0005, 0.3413], ["Si", 0.9991, 0.752, 0.3422], ["Si", 0.2536, 0.5052, 0.3392], ["Si", 0.5, 0.2499, 0.3429], ["Si", 0.7551, 0.0041, 0.34], ["Si", 0.5017, 0.75, 0.3369], ["Si", 0.749, 0.5013, 0.3406], ["Si", 0.125, 0.125, 0.2971], ["Si", 0.375, 0.375, 0.2971], ["Si", 0.125, 0.625, 0.2971], ["Si", 0.375, 0.875, 0.2971], ["Si", 0.625, 0.125, 0.2971], ["Si", 0.875, 0.375, 0.2971], ["Si", 0.625, 0.625, 0.2971], ["Si", 0.875, 0.875, 0.2971], ["Si", 0.0, 0.0, 0.2547], ["Si", 0.25, 0.25, 0.2547], ["Si", 0.0, 0.5, 0.2547], ["Si", 0.25, 0.75, 0.2547], ["Si", 0.5, 0.0, 0.2547], ["Si", 0.75, 0.25, 0.2547], ["Si", 0.5, 0.5, 0.2547], ["Si", 0.75, 0.75, 0.2547], ["Si", 0.125, 0.375, 0.2122], ["Si", 0.375, 0.125, 0.2122], ["Si", 0.125, 0.875, 0.2122], ["Si", 0.375, 0.625, 0.2122], ["Si", 0.625, 0.375, 0.2122], ["Si", 0.875, 0.125, 0.2122], ["Si", 0.625, 0.875, 0.2122], ["Si", 0.875, 0.625, 0.2122], ["Si", 0.0, 0.25, 0.1698], ["Si", 0.25, 0.0, 0.1698], ["Si", 0.0, 0.75, 0.1698], ["Si", 0.25, 0.5, 0.1698], ["Si", 0.5, 0.25, 0.1698], ["Si", 0.75, 0.0, 0.1698], ["Si", 0.5, 0.75, 0.1698], ["Si", 0.75, 0.5, 0.1698], ["Si", 0.125, 0.125, 0.1273], ["Si", 0.375, 0.375, 0.1273], ["Si", 0.125, 0.625, 0.1273], ["Si", 0.375, 0.875, 0.1273], ["Si", 0.625, 0.125, 0.1273], ["Si", 0.875, 0.375, 0.1273], ["Si", 0.625, 0.625, 0.1273], ["Si", 0.875, 0.875, 0.1273], ["Si", 0.9987, 0.0009, 0.0868], ["Si", 0.2508, 0.2511, 0.0845], ["Si", 0.9944, 0.504, 0.0831], ["Si", 0.2537, 0.748, 0.0855], ["Si", 0.4997, 0.9934, 0.0826], ["Si", 0.7534, 0.2492, 0.0855], ["Si", 0.5071, 0.4951, 0.0866], ["Si", 0.7506, 0.7469, 0.0818], ["Si", 0.1203, 0.3759, 0.0434], ["Si", 0.3766, 0.1258, 0.0416], ["Si", 0.1231, 0.8748, 0.0467], ["Si", 0.3807, 0.6168, 0.0476], ["Si", 0.6298, 0.3728, 0.0434], ["Si", 0.8715, 0.1189, 0.0439], ["Si", 0.6198, 0.8629, 0.0377], ["Si", 0.8788, 0.629, 0.0351], ["Si", 0.0154, 0.2234, 0.003], ["Si", 0.2227, 0.0188, 0.0048], ["Si", 0.9838, 0.7963, 0.997], ["Si", 0.249, 0.5055, 0.0045], ["Si", 0.5353, 0.2199, 0.002], ["Si", 0.7522, 0.0001, 0.9966], ["Si", 0.5493, 0.7384, 0.978], ["Si", 0.7306, 0.5083, 0.9968], ["O", 0.9744, 0.4344, 0.8871], ["O", 0.553, 0.0171, 0.467], ["O", 0.6729, 0.542, 0.7461], ["O", 0.2753, 0.9318, 0.6309], ["O", 0.9599, 0.2233, 0.6397], ["O", 0.8107, 0.006, 0.544], ["In", 0.8373, 0.0604, 0.8329], ["O", 0.9401, 0.9851, 0.4677], ["O", 0.1485, 0.5161, 0.8132], ["O", 0.7496, 0.0131, 0.9451], ["In", 0.4989, 0.7753, 0.725], ["O", 0.0503, 0.826, 0.6792], ["O", 0.1565, 0.6143, 0.5463], ["O", 0.3402, 0.111, 0.5729], ["O", 0.7893, 0.2471, 0.7053], ["O", 0.2953, 0.853, 0.894], ["O", 0.386, 0.8705, 0.4372], ["O", 0.6244, 0.8026, 0.9407], ["O", 0.942, 0.4556, 0.7673], ["In", 0.7757, 0.6934, 0.6575], ["O", 0.8913, 0.3835, 0.4424], ["O", 0.5669, 0.8436, 0.8608], ["O", 0.2356, 0.3675, 0.5541], ["O", 0.4373, 0.475, 0.4683], ["Ta", 0.3371, 0.0277, 0.9074], ["O", 0.0059, 0.6706, 0.8669], ["O", 0.8392, 0.6767, 0.7966], ["In", 0.2493, 0.0141, 0.7287], ["O", 0.1862, 0.6239, 0.9828], ["Ta", 0.6927, 0.9677, 0.6531], ["O", 0.0402, 0.8218, 0.5908], ["In", 0.868, 0.1548, 0.5789], ["O", 0.8491, 0.7484, 0.7204], ["O", 0.2661, 0.9471, 0.9617], ["Ta", 0.2311, 0.7001, 0.7535], ["O", 0.7151, 0.3338, 0.8815], ["O", 0.052, 0.2889, 0.7194], ["O", 0.916, 0.1791, 0.876], ["O", 0.5345, 0.9693, 0.6228], ["O", 0.5004, 0.2758, 0.9569], ["In", 0.9875, 0.9305, 0.5308], ["O", 0.8895, 0.9554, 0.7812], ["O", 0.8689, 0.8877, 0.9944], ["O", 0.2246, 0.6603, 0.6314], ["O", 0.2583, 0.6881, 0.4623], ["O", 0.7582, 0.1989, 0.4744], ["Ta", 0.3933, 0.0683, 0.6247], ["O", 0.7938, 0.5924, 0.6029], ["In", 0.4965, 0.4552, 0.7602], ["In", 0.9515, 0.6497, 0.5734], ["In", 0.6446, 0.3783, 0.5627], ["O", 0.0398, 0.5028, 0.6044], ["O", 0.5272, 0.3317, 0.71], ["In", 0.3931, 0.8651, 0.5167], ["O", 0.4568, 0.4821, 0.9048], ["O", 0.7476, 0.6237, 0.8806], ["Ta", 0.1236, 0.5212, 0.8696], ["O", 0.4856, 0.1804, 0.7947], ["In", 0.2921, 0.1619, 0.7956], ["O", 0.4582, 0.246, 0.8749], ["Ta", 0.1525, 0.8125, 0.6342], ["Ta", 0.5928, 0.2489, 0.8391], ["Ta", 0.116, 0.6915, 0.4978], ["In", 0.1961, 0.1896, 0.5384], ["O", 0.5121, 0.9018, 0.7728], ["O", 0.3021, 0.4095, 0.9709], ["O", 0.4894, 0.2175, 0.637], ["In", 0.8804, 0.4243, 0.6286], ["O", 0.2661, 0.4062, 0.6427], ["Ta", 0.8358, 0.5753, 0.7448], ["O", 0.1303, 0.116, 0.4451], ["In", 0.7414, 0.0105, 0.4824], ["Ta", 0.6363, 0.2521, 0.6705], ["Ta", 0.8524, 0.7211, 0.852], ["O", 0.7287, 0.127, 0.6295], ["Ta", 0.9429, 0.1733, 0.6945], ["O", 0.8624, 0.5355, 0.6857], ["O", 0.0873, 0.803, 0.7588], ["O", 0.7249, 0.1735, 0.796], ["O", 0.3282, 0.0368, 0.8472], ["O", 0.828, 0.3366, 0.5699], ["O", 0.304, 0.2229, 0.4864], ["O", 0.5715, 0.4067, 0.8162], ["O", 0.2752, 0.1762, 0.9253], ["O", 0.0393, 0.5695, 0.4623], ["O", 0.4094, 0.6167, 0.7416], ["O", 0.1361, 0.2709, 0.8033], ["In", 0.6055, 0.0653, 0.7617], ["O", 0.9526, 0.2677, 0.9592], ["O", 0.7935, 0.8601, 0.6253], ["O", 0.9477, 0.7374, 0.517], ["O", 0.0547, 0.0416, 0.7177], ["O", 0.7441, 0.825, 0.4671], ["O", 0.0439, 0.1019, 0.557], ["O", 0.3037, 0.1245, 0.6759], ["O", 0.6391, 0.1153, 0.0018], ["O", 0.6867, 0.3811, 0.6374], ["O", 0.2218, 0.633, 0.9003], ["O", 0.8444, 0.0033, 0.6939], ["Ta", 0.8759, 0.3113, 0.9081], ["O", 0.4977, 0.0155, 0.9225], ["In", 0.4074, 0.8608, 0.8302], ["O", 0.6035, 0.0726, 0.6981], ["Ta", 0.2371, 0.7533, 0.942], ["O", 0.6147, 0.597, 0.9777], ["O", 0.0662, 0.7979, 0.9533], ["O", 0.3822, 0.5445, 0.5738], ["O", 0.7716, 0.44, 0.9524], ["O", 0.3021, 0.3575, 0.7505], ["Ta", 0.9533, 0.8908, 0.7317], ["In", 0.3399, 0.3088, 0.6887], ["In", 0.6359, 0.5015, 0.9084], ["O", 0.2252, 0.3919, 0.8869], ["O", 0.1597, 0.554, 0.7342], ["O", 0.2935, 0.7322, 0.8059], ["O", 0.6107, 0.6374, 0.4416], ["O", 0.6622, 0.087, 0.8661], ["O", 0.6737, 0.4257, 0.4752], ["O", 0.203, 0.3355, 0.4209], ["In", 0.4093, 0.4072, 0.5266], ["O", 0.8171, 0.8881, 0.8681], ["O", 0.118, 0.1192, 0.9919], ["Ta", 0.1151, 0.3968, 0.7646], ["O", 0.4032, 0.7309, 0.9657], ["Ta", 0.2309, 0.5045, 0.5972], ["Ta", 0.6506, 0.9393, 0.9014], ["Ta", 0.3688, 0.3404, 0.9203], ["O", 0.157, 0.8614, 0.5077], ["O", 0.3038, 0.8215, 0.7156], ["O", 0.6287, 0.804, 0.6813]]}, "structure_after_r2scan": {"lattice_angstrom": [[10.88, 0.0, 0.0], [0.0, 10.88, 0.0], [0.0, 0.0, 32.037]], "sites_fractional": [["Si", 0.0204, 0.0292, 0.4267], ["Si", 0.2536, 0.2053, 0.4385], ["Si", 0.9777, 0.494, 0.422], ["Si", 0.2979, 0.7632, 0.42], ["Si", 0.4954, 0.9776, 0.4221], ["Si", 0.7597, 0.3168, 0.4427], ["Si", 0.5672, 0.4989, 0.445], ["Si", 0.7162, 0.7439, 0.4264], ["Si", 0.1231, 0.392, 0.3819], ["Si", 0.3777, 0.1204, 0.3855], ["Si", 0.1286, 0.8736, 0.3853], ["Si", 0.3922, 0.6172, 0.3782], ["Si", 0.6213, 0.3803, 0.3833], ["Si", 0.8746, 0.1365, 0.3838], ["Si", 0.6268, 0.8743, 0.3777], ["Si", 0.8625, 0.6345, 0.3847], ["Si", 0.0037, 0.2539, 0.3404], ["Si", 0.2507, 0.9998, 0.3409], ["Si", 0.9997, 0.7506, 0.3419], ["Si", 0.2536, 0.5036, 0.3386], ["Si", 0.498, 0.2491, 0.342], ["Si", 0.7559, 0.0057, 0.3401], ["Si", 0.5031, 0.7504, 0.3367], ["Si", 0.7497, 0.5023, 0.3405], ["Si", 0.125, 0.125, 0.2971], ["Si", 0.375, 0.375, 0.2971], ["Si", 0.125, 0.625, 0.2971], ["Si", 0.375, 0.875, 0.2971], ["Si", 0.625, 0.125, 0.2971], ["Si", 0.875, 0.375, 0.2971], ["Si", 0.625, 0.625, 0.2971], ["Si", 0.875, 0.875, 0.2971], ["Si", 0.0, 0.0, 0.2547], ["Si", 0.25, 0.25, 0.2547], ["Si", 0.0, 0.5, 0.2547], ["Si", 0.25, 0.75, 0.2547], ["Si", 0.5, 0.0, 0.2547], ["Si", 0.75, 0.25, 0.2547], ["Si", 0.5, 0.5, 0.2547], ["Si", 0.75, 0.75, 0.2547], ["Si", 0.125, 0.375, 0.2122], ["Si", 0.375, 0.125, 0.2122], ["Si", 0.125, 0.875, 0.2122], ["Si", 0.375, 0.625, 0.2122], ["Si", 0.625, 0.375, 0.2122], ["Si", 0.875, 0.125, 0.2122], ["Si", 0.625, 0.875, 0.2122], ["Si", 0.875, 0.625, 0.2122], ["Si", 0.0, 0.25, 0.1698], ["Si", 0.25, 0.0, 0.1698], ["Si", 0.0, 0.75, 0.1698], ["Si", 0.25, 0.5, 0.1698], ["Si", 0.5, 0.25, 0.1698], ["Si", 0.75, 0.0, 0.1698], ["Si", 0.5, 0.75, 0.1698], ["Si", 0.75, 0.5, 0.1698], ["Si", 0.125, 0.125, 0.1273], ["Si", 0.375, 0.375, 0.1273], ["Si", 0.125, 0.625, 0.1273], ["Si", 0.375, 0.875, 0.1273], ["Si", 0.625, 0.125, 0.1273], ["Si", 0.875, 0.375, 0.1273], ["Si", 0.625, 0.625, 0.1273], ["Si", 0.875, 0.875, 0.1273], ["Si", 0.9959, 0.0028, 0.0876], ["Si", 0.2506, 0.2489, 0.0848], ["Si", 0.994, 0.5022, 0.0839], ["Si", 0.2521, 0.75, 0.0852], ["Si", 0.4985, 0.9949, 0.0831], ["Si", 0.7516, 0.2494, 0.0857], ["Si", 0.5055, 0.5027, 0.0834], ["Si", 0.7527, 0.7459, 0.0828], ["Si", 0.1106, 0.3655, 0.0447], ["Si", 0.3757, 0.1255, 0.0408], ["Si", 0.1193, 0.8751, 0.0479], ["Si", 0.3669, 0.6198, 0.04], ["Si", 0.6264, 0.3706, 0.0431], ["Si", 0.8659, 0.1153, 0.0441], ["Si", 0.6218, 0.8636, 0.04], ["Si", 0.8793, 0.6255, 0.0358], ["Si", 0.0092, 0.2155, 0.0038], ["Si", 0.2184, 0.0174, 0.0068], ["Si", 0.9803, 0.7931, 0.9998], ["Si", 0.2354, 0.4877, 0.0055], ["Si", 0.5344, 0.2186, 0.0009], ["Si", 0.7488, 0.9946, 0.9977], ["Si", 0.5486, 0.7371, 0.9841], ["Si", 0.7314, 0.5045, 0.9989], ["O", 0.9646, 0.428, 0.8882], ["O", 0.5612, 0.0269, 0.4639], ["O", 0.6638, 0.5372, 0.7446], ["O", 0.2662, 0.9221, 0.6295], ["O", 0.9485, 0.2179, 0.6402], ["O", 0.8093, 0.0014, 0.5427], ["In", 0.8274, 0.0554, 0.8342], ["O", 0.9425, 0.9901, 0.4677], ["O", 0.139, 0.5033, 0.8151], ["O", 0.7425, 0.9973, 0.9453], ["In", 0.4915, 0.7723, 0.7249], ["O", 0.0412, 0.8223, 0.679], ["O", 0.1615, 0.6059, 0.5448], ["O", 0.3348, 0.106, 0.5736], ["O", 0.78, 0.2369, 0.7078], ["O", 0.3122, 0.8314, 0.9005], ["O", 0.3905, 0.8731, 0.4374], ["O", 0.5904, 0.8005, 0.9412], ["O", 0.9338, 0.4478, 0.7675], ["In", 0.7799, 0.6927, 0.6581], ["O", 0.8966, 0.3785, 0.4409], ["O", 0.5672, 0.8332, 0.8595], ["O", 0.2261, 0.3573, 0.5522], ["O", 0.4441, 0.4795, 0.4711], ["Ta", 0.3296, 0.0157, 0.9109], ["O", 0.9931, 0.6633, 0.867], ["O", 0.8284, 0.67, 0.7965], ["In", 0.2387, 0.0074, 0.73], ["O", 0.1757, 0.6084, 0.9828], ["Ta", 0.6817, 0.9615, 0.6545], ["O", 0.0338, 0.813, 0.5906], ["In", 0.8678, 0.1421, 0.5814], ["O", 0.8461, 0.7432, 0.7214], ["O", 0.2633, 0.9371, 0.9646], ["Ta", 0.2247, 0.6978, 0.7542], ["O", 0.7018, 0.3295, 0.8828], ["O", 0.0421, 0.2842, 0.7202], ["O", 0.9036, 0.1766, 0.8765], ["O", 0.5256, 0.961, 0.6236], ["O", 0.4988, 0.2731, 0.9552], ["In", 0.9875, 0.9239, 0.5296], ["O", 0.8801, 0.9523, 0.7821], ["O", 0.8669, 0.8841, 0.9939], ["O", 0.2089, 0.6468, 0.6304], ["O", 0.266, 0.6909, 0.4632], ["O", 0.7468, 0.2109, 0.4792], ["Ta", 0.3841, 0.0596, 0.6253], ["O", 0.7968, 0.5962, 0.6033], ["In", 0.4885, 0.4525, 0.7587], ["In", 0.9509, 0.6412, 0.5708], ["In", 0.6546, 0.3152, 0.5305], ["O", 0.029, 0.4844, 0.5985], ["O", 0.5156, 0.3233, 0.7108], ["In", 0.3825, 0.8555, 0.5176], ["O", 0.448, 0.4801, 0.9057], ["O", 0.7345, 0.6195, 0.8811], ["Ta", 0.112, 0.5159, 0.8714], ["O", 0.4733, 0.17, 0.7964], ["In", 0.2836, 0.1442, 0.801], ["O", 0.4436, 0.2444, 0.8726], ["Ta", 0.1445, 0.8027, 0.6344], ["Ta", 0.5852, 0.247, 0.84], ["Ta", 0.1196, 0.6832, 0.4967], ["In", 0.1932, 0.1787, 0.5365], ["O", 0.5013, 0.8919, 0.7746], ["O", 0.2957, 0.3971, 0.9716], ["O", 0.479, 0.2089, 0.6391], ["In", 0.8633, 0.4191, 0.6234], ["O", 0.2466, 0.3902, 0.6426], ["Ta", 0.8285, 0.5665, 0.7444], ["O", 0.132, 0.1168, 0.4447], ["In", 0.7454, 0.0094, 0.4804], ["Ta", 0.6293, 0.2463, 0.6714], ["Ta", 0.8395, 0.7145, 0.852], ["O", 0.7166, 0.1211, 0.6308], ["Ta", 0.9338, 0.1689, 0.6952], ["O", 0.8589, 0.5321, 0.6857], ["O", 0.086, 0.8102, 0.759], ["O", 0.7119, 0.1682, 0.7974], ["O", 0.3106, 0.0144, 0.8504], ["O", 0.8135, 0.3174, 0.567], ["O", 0.307, 0.2189, 0.4858], ["O", 0.5615, 0.3996, 0.8144], ["O", 0.2718, 0.1681, 0.926], ["O", 0.0466, 0.5623, 0.4608], ["O", 0.399, 0.6153, 0.7419], ["O", 0.132, 0.2609, 0.8031], ["In", 0.5931, 0.0561, 0.7638], ["O", 0.9456, 0.2618, 0.9598], ["O", 0.7876, 0.8603, 0.6263], ["O", 0.9513, 0.7311, 0.5148], ["O", 0.0473, 0.0383, 0.7182], ["O", 0.7529, 0.8245, 0.4659], ["O", 0.0435, 0.0913, 0.5583], ["O", 0.2945, 0.1123, 0.6772], ["O", 0.6394, 0.1155, 0.9987], ["O", 0.6859, 0.3779, 0.6436], ["O", 0.2083, 0.6301, 0.9022], ["O", 0.8379, 0.9974, 0.6946], ["Ta", 0.865, 0.307, 0.91], ["O", 0.492, 0.0176, 0.9221], ["In", 0.4, 0.8417, 0.8344], ["O", 0.595, 0.0618, 0.7004], ["Ta", 0.2272, 0.7418, 0.9466], ["O", 0.6174, 0.598, 0.9799], ["O", 0.0612, 0.7911, 0.9548], ["O", 0.3797, 0.5195, 0.5762], ["O", 0.768, 0.4373, 0.9534], ["O", 0.2879, 0.3607, 0.7478], ["Ta", 0.9456, 0.8879, 0.7326], ["In", 0.3321, 0.2981, 0.6879], ["In", 0.6272, 0.4985, 0.9121], ["O", 0.2154, 0.3885, 0.889], ["O", 0.1442, 0.5568, 0.737], ["O", 0.28, 0.7229, 0.8078], ["O", 0.6135, 0.6403, 0.4407], ["O", 0.6511, 0.0808, 0.8669], ["O", 0.6838, 0.4281, 0.4714], ["O", 0.2055, 0.3361, 0.4208], ["In", 0.4082, 0.3894, 0.5267], ["O", 0.8083, 0.8825, 0.8686], ["O", 0.1131, 0.1135, 0.9908], ["Ta", 0.1099, 0.3899, 0.7654], ["O", 0.3946, 0.7084, 0.9848], ["Ta", 0.2233, 0.4889, 0.5961], ["Ta", 0.6416, 0.9331, 0.9019], ["Ta", 0.3622, 0.3349, 0.9204], ["O", 0.1587, 0.8559, 0.5075], ["O", 0.2971, 0.8197, 0.7151], ["O", 0.6247, 0.7978, 0.6824]]}, "definitions": "The barrier for holes is the channel's valence edge less the insulator's, and that for electrons is the insulator's conduction edge less the channel's. By our own rule, the glass's valence edge passes over one filled level for every 20 anions, which in oxides usually puts it 0.2 to 0.7 eV under the highest, and with nitrogen can put it further. Its conduction edge passes over up to as many empty levels that are spread over fewer than ten atoms.", "run_times": ["r²SCAN and HSE06 on the channel's crystal in our DFT code (8 atoms): 26 s on 16 vCPUs (Intel Xeon).", "melt, quench and vibrations of the glass with PET-MAD, 6 runs (108 atoms): 1,815 to 2,124 s each on 4 vCPUs (AMD EPYC).", "r²SCAN relaxation of the glass in our DFT code, 6 runs (108 atoms): 241 to 476 s each on 16 vCPUs (AMD EPYC).", "levels of the glass in our DFT code, once with HSE06 and twice with dielectric-dependent PBE0, 6 runs (108 atoms): 308 to 527 s each on 16 vCPUs (AMD EPYC, Intel Xeon).", "melt and quench of the insulator on the channel with PET-MAD, 10 runs (218 atoms): 458 to 1,276 s each on 16 vCPUs (AMD EPYC, Intel Xeon).", "r²SCAN relaxation of the stack in our DFT code, 10 runs (218 atoms): 118 to 453 s each on 16 vCPUs (AMD EPYC, Intel Xeon)."]}